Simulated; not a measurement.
{"property": "binding energies and charge levels of a defect pair", "host": "β-Ga₂O₃", "formula": "Ga2O3", "space_group": "C2/m", "defect": "Si on a site of Ga next to Si on a site of Ga", "symbol": "Si_Ga–Si_Ga", "method": "The defects' values and the gaps are calculated by DFT, and not measured. The main ones are the hybrid HSE06's, with PBE0's and r²SCAN's beside them where those were obtained. The program is the DFT code, a plane-wave PAW code, at 420 eV, with one mean-value k-point in each supercell. In every functional the cell is held at r²SCAN's lattice, and the host's sites and the distances between them are r²SCAN's. At each charge r²SCAN relaxed many starts in the small cell (sites, bonds made or broken, spins and random moves), and the best of those in the main cell. HSE06 then relaxed the best few at the charges that might be stable, with further starts where a carrier might settle on one atom. PBE0, whose gap is wider, relaxed HSE06's lowest states again. Charged cells have Kumagai and Oba's correction (Phys. Rev. B 89, 195205), by our own code, with the static permittivity. Band edges are the perfect crystal's in the same functional, a hybrid's from a coarse mesh plus r²SCAN's change to a fine one, and they aren't shifted to the measured gap. As a check of the size, r²SCAN's lowest structures were relaxed again in the large cell. There is no spin–orbit coupling, dispersion term or vibrational energy. Each run's spin is collinear and fixed. Open shells with no net spin were tried only on dangling bonds in a covalent crystal, or where some moments had turned over by themselves. Holes on separate anions were mostly tried only with parallel spins, so their net spin is undecided.", "known_error": "Against 60 measured levels of pairs, most of them in Si and none a deep one in an oxide, this method's HSE06 missed by 0.09 eV on average and by at most 0.42, so close levels or spins may be in the wrong order, and 14 of the 60 came out metastable or at or beyond a band's edge. Against 18 measured binding energies HSE06 missed by 0.21 eV on average and by at most 0.74, nearly always binding too strongly. Other functionals' values weren't checked against measurements. Levels in wide-gap oxides and nitrides are probably less sure, since they move with the share of exact exchange. The large cell moved about 95% of r²SCAN's levels and bindings by 0.09 eV or less, though it tends to move a layered host's further. Searching 61 defects again, with three times the random moves, found a lower state in HSE06 for 5 of them, by 0.2 to 0.5 eV, and at 7 of 183 stable charges.", "definitions": "The two parts are nearest neighbours of their kinds of site, and an interstitial lies beside its partner or on an atom beside it. A binding energy is the separate parts' energy less the pair's, so it's positive where they attract. At a fixed charge the parts share it in the cheapest way that their counted states allow, which may leave a hole (h⁺) or an electron (e⁻) to the crystal. At a given Fermi level each has its own stable charge, and electrons come and go at that level. A neutral defect is the lowest of its neutral state and its charged ones with their carriers given to the crystal, at the band's edge or self-trapped. Each charge has the lowest sites, shape and spin that were found for it, so a level may join states on unlike sites. Levels are thermodynamic. Stable charges, structures and unlabelled values are HSE06's. A level at or just beyond an edge is of a localised state, and may lie inside the real gap, above all where HSE06's is too narrow. Another functional's values are for the same charges, from its own valence band, and may lie outside its own gap. They're left out where no such state was obtained in it, or its lowest isn't counted. A state isn't counted if a carrier has over 30% of its weight spread on the far half of the atoms, so shallow, hydrogen-like levels are missing, and such a donor or acceptor shows as charged across the gap. Nor is one in which the host breaks down at an extreme charge, by joining its anions with more holes than the parts bring or by further atoms leaving their sites, though most that have a milder charge's shape do count, as do most pairs with v_O at +2. Such states weren't searched in full. A state's energy is its cell's less the perfect cell's, with its electrons exchanged at the valence band's top and no reservoir for its atoms. Its nearest atoms are in Å from its middle. An atom's moment is the spin in its share of the cell, which can be a neighbour's dangling bond's. A small v is a vacancy.", "band_gap_eV": {"HSE06": 4.18, "PBE0": 4.9, "r2SCAN": 3.03}, "binding_energies": {"at_fixed_charge": [{"reaction": "Si_Ga(+1) + Si_Ga(+1) → Si_Ga–Si_Ga(+2)", "binding_eV": {"HSE06": -0.3, "PBE0": -0.3, "r2SCAN": -0.3, "r2SCAN_in_the_large_cell": -0.3}}], "by_fermi_level_in_HSE06": [{"fermi_level": "the host's own trapped hole's", "reaction": "Si_Ga(+1) + Si_Ga(+1) → Si_Ga–Si_Ga(+2)", "binding_eV": {"HSE06": -0.3}}, {"fermi_level": "mid-gap", "reaction": "Si_Ga(+1) + Si_Ga(+1) → Si_Ga–Si_Ga(+2)", "binding_eV": {"HSE06": -0.3}}, {"fermi_level": "the conduction band's bottom", "reaction": "Si_Ga(+1) + Si_Ga(+1) → Si_Ga–Si_Ga(+2)", "binding_eV": {"HSE06": -0.3}}], "between_neutral_defects_in_HSE06": {"binding_eV": {"HSE06": -0.3}, "with_their_carriers_in_the_crystal": ["Si_Ga–Si_Ga(+2)", "Si_Ga(+1)"]}, "further_apart_in_r2SCAN": {"charge": 2, "about": "Some pairings beyond nearest neighbours, on the nearest pair's kinds of site, each relaxed once at its spin, with no search. A negative energy means that it's bound more strongly.", "pairings": [{"sites_apart_Å": 4.34, "energy_above_the_nearest_pair_eV": {"r2SCAN": -0.1}}]}}, "stable_charges_in_HSE06": [2], "charge_transition_levels": [], "parts_alone": {"Si_Ga": {"stable_charges_in_HSE06": [1], "charge_transition_levels": []}}, "states": [{"method": "HSE06", "charge": 2, "stable_for_fermi_levels_eV": [0.0, 4.18], "net_spin_μB": 0, "structure": "One Si lies on a 4-fold site of Ga, with 4 O at 1.65 Å. One Si lies on a 4-fold site of Ga, with 4 O at 1.65 Å. Those two atoms are 3.60 Å apart.", "energy_eV": {"HSE06": 6283.752}, "of_which_Kumagai_Oba_correction_eV": 0.435, "nearest_atoms": ["Si -1.39 0.00 1.14", "Si 1.39 0.00 -1.14", "O -1.80 0.00 -0.45", "O 1.80 0.00 0.45", "O -0.49 -1.36 1.40", "O -0.49 1.36 1.40", "O 0.49 1.36 -1.40", "O 0.49 -1.36 -1.40", "O 2.62 0.00 -2.25", "O -2.62 0.00 2.25"], "next_state_found": {"method": "HSE06", "higher_by_eV": {"HSE06": 0.09}, "net_spin_μB": 0, "structure": "One Si lies on a 4-fold site of Ga, with 4 O at 1.64 to 1.66 Å. One Si lies on a 4-fold site of Ga, with 4 O at 1.64 to 1.66 Å. Those two atoms are 3.61 Å apart."}}], "search": {"charges_tried": [0, 1, 2], "r2SCAN_relaxations_in_the_small_cell": 197, "r2SCAN_relaxations_in_the_main_cell": 5, "HSE06_relaxations": 2}, "host_crystal": {"lattice": "relaxed in r²SCAN", "primitive_cell_Å": ["0.0000 3.0389 0.0000", "-1.3883 0.0000 5.6397", "6.1273 -1.5195 0.0024"], "atoms_Å": ["Ga 0.7000 0.0000 1.6630", "Ga 4.0390 1.5195 3.9792", "Ga 3.9246 0.0000 1.0480", "Ga 0.8144 1.5195 4.5941", "O 1.1667 0.0000 3.4363", "O 3.5723 1.5195 2.2059", "O 2.0360 0.0000 0.3591", "O 2.7030 1.5195 5.2830", "O 5.0319 0.0000 4.2674", "O -0.2929 1.5195 1.3748"], "static_permittivity_in_r2SCAN_xx_yy_zz": [10.2, 10.4, 12.2], "supercells": {"small": {"atoms": 80, "nearest_image_Å": 9.5}, "main": {"atoms": 170, "nearest_image_Å": 12.6, "matrix": [[-2, -2, -1], [-4, 1, 0], [1, -1, -2]], "k_point": [0.23, -0.188, -0.083]}, "large": {"atoms": 340, "nearest_image_Å": 16.3}}}, "notes_on_the_results": {"notes_with_values_in_HSE06_unless_they_name_another_method": ["In HSE06 the host traps a hole by itself, 0.24 eV from the band's edge, so a further one that a defect holds no more than 0.05 eV deeper isn't counted."]}, "run_times": ["search of many r²SCAN relaxations, four at a time, in the small cell, 5 runs (80 atoms): 757 to 964 s each on 16 vCPUs (AMD EPYC).", "r²SCAN relaxation, in the main cell, 7 runs: 52 to 211 s each on 8 vCPUs (AMD EPYC).", "HSE06 band edges, in the primitive cell (10 atoms): 16 s on 32 vCPUs (AMD EPYC).", "r²SCAN band edges, in the primitive cell, 2 runs (10 atoms): 4 to 44 s each on 32 vCPUs (AMD EPYC).", "HSE06 relaxation, in the main cell, 3 runs: 7 s each on one H100.", "r²SCAN relaxation, in the large cell: 58 s on 32 vCPUs (AMD EPYC).", "r²SCAN relaxation, in the large cell: 7 s on one H100.", "PBE0 relaxation, in the main cell, 2 runs: 6 to 7 s each on one H100.", "PBE0 band edges, in the primitive cell (10 atoms): 13 s on 32 vCPUs (AMD EPYC)."]}